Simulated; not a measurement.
{"reaction": "BiH2(SiMe3) → BiH2 + SiMe3", "what": "Loss of SiMe3 from dihydrido(trimethylsilyl)bismuth as a radical, in the gas", "ligands": {"SiMe3": "trimethylsilyl"}, "about": "Each species is calculated as one uncharged molecule in vacuum, in its lowest form found, whatever its form in a real solid, liquid or vapour. Molecules are chosen to fill series, and some have never been made.", "series": ["Loss of SiMe3 from MH2(SiMe3) as a radical, in the gas", "Loss of X from BiH2X as a radical, in the gas", "Loss of SiMe3 from Bi(SiMe3)Z2 as a radical, in the gas"], "method": {"program": "The DFT code, in Gaussian basis sets, with all electrons and scalar relativity (X2C).", "structures": "Shapes, conformers and spins were searched with the learned potential OrbMol-v2. The lowest few of each spin were then relaxed in PBE0-D3(BJ), which also gave the harmonic vibrations. That used x2c-TZVPPall on C and H, and the energies' basis on other atoms.", "energies": "Single points on those structures, each with a search for lower electronic states, in x2c-TZVPPall (quadruple zeta from K on) with added diffuse functions, and with no counterpoise correction. Open shells are unrestricted, and so is a singlet where that lowers it. Each species has the spin that is lowest in ωB97M-V, which is the main method. ωB97M(2) is a double hybrid.", "CCSD(T)": "On restricted Hartree–Fock orbitals, in x2c-TZVPPall, plus MP2's change on going to x2c-QZVPPall with added diffuse functions. Hf to Hg instead have cc-pwCVTZ-PP and cc-pwCVQZ-PP, with core potentials. The valence is correlated, with any shells just under it, and the rest is frozen. It isn't extrapolated to a complete basis.", "thermal_terms": "An ideal gas at 1 bar, of rigid rotors with PBE0-D3(BJ)'s unscaled harmonic vibrations. The entropy of modes under about 100 cm⁻¹ is damped by Grimme's formula. Only one conformer counts, so entropies and free energies of floppy molecules are rough. All the methods share these terms, and the spin–orbit shift.", "charges_and_bond_orders": "Intrinsic charges and spin populations come from the DFT code's own form of intrinsic atomic orbitals, and bond orders are Wiberg–Mayer indices in similar orbitals.", "spin_orbit_coupling": "Its shift is that of self-consistent two-component PBE0, in a triple-zeta basis with spin–orbit core potentials on heavy atoms. A light degenerate radical has its first-order lowering instead, and a free F, Cl or Br atom has its hydride's shift plus that lowering (an atom's from the DFT code's built-in PBE atom)."}, "check_against_measurements": "This reaction counts as unchecked, as the check had too few cases like it. On 36 measured main-group bond enthalpies (nearly all to H, halogens or alkyls, and none of them to Ga or In), ωB97M-V is off by a mean of 10 kJ/mol (3.1%), and passes the marks that were set beforehand.", "check_of_the_search": "Of 139 random reactions that were searched again, with 2.5 times the effort and other random starts, 0 of 263 species and 2 of 32 saddles came out over 4 kJ/mol lower. The largest fall in a barrier was 41 kJ/mol (13%). The reaction enthalpies moved by a mean of 0.1 kJ/mol (0.04%). That leaves out 1 whose repeat hadn't ended.", "products_less_reactants": {"enthalpy_at_298_K_kJ_per_mol": {"ωB97M-V": 231.7, "PBE0-D3(BJ)": 225.9, "r²SCAN-D4": 212.2, "ωB97M(2)": 234.3, "CCSD(T)": 230.3}, "agreement": "The 5 values agree on its sign. They span 22 kJ/mol, or 10% of ωB97M-V's.", "its_parts_kJ_per_mol": {"ωB97M-V electronic energy": 246.5, "spin–orbit shift": -6.4, "PBE0-D3(BJ) zero-point energy": -10.3, "heating to 298 K": 1.9}, "PBE0-D3(BJ)_entropy_at_298_K_J_per_mol_K": 155, "ωB97M-V_Gibbs_energy_at_1_bar_kJ_per_mol": {"298 K": 185, "500 K": 153, "700 K": 122}, "D3(BJ)_dispersion's_part_of_PBE0's_value_kJ_per_mol": 12.7}, "the_broken_bond_in_PBE0-D3(BJ)": {"ligand": "SiMe3", "distances_Å": {"Bi–Si": 2.669}, "bond_order": 0.93, "relaxed_force_constant_N_per_m": 119, "ligand's_intrinsic_charge_e": 0.09, "ligand's_Bader_charge_e": 0.12, "electronic_energy_to_part_the_unrelaxed_fragments_kJ_per_mol": 240, "their_relaxation_afterwards_kJ_per_mol": {"the rest": 0, "the ligand": 0}}, "ceilings_on_the_rate": {"method": "A rough ceiling, as no path was searched: the equilibrium constant, times the rate at which the two products would rejoin if every collision of hard spheres 5 Å across did so, and at most kT/h. A barrier to rejoining, a change of spin or the need to line up makes the real rate lower, perhaps by powers of ten. It's the forward rate alone, in the high-pressure limit, so a small molecule at a reactor's pressure can be far slower, and a surface far faster. The rates aren't checked against measurements, and an error of 10 kJ/mol changes one 8-fold at 300 °C. The methods share their entropies, whose error can be tenfold too, and isn't in the spread.", "200 °C": {"log10_of_the_rate_per_s": {"ωB97M-V": -7.7, "PBE0-D3(BJ)": -7.0, "r²SCAN-D4": -5.5, "ωB97M(2)": -8.0, "CCSD(T)": -7.5}, "spread_across_methods_in_powers_of_ten": 2.4, "in_ωB97M-V": {"set_by": "the products' parting", "ΔH_kJ_per_mol": 230, "log10_of_the_prefactor_of_exp(−ΔH/RT)_per_s": 17.7}}, "300 °C": {"log10_of_the_rate_per_s": {"ωB97M-V": -3.2, "PBE0-D3(BJ)": -2.7, "r²SCAN-D4": -1.5, "ωB97M(2)": -3.5, "CCSD(T)": -3.1}, "spread_across_methods_in_powers_of_ten": 2.0, "in_ωB97M-V": {"set_by": "the products' parting", "ΔH_kJ_per_mol": 228, "log10_of_the_prefactor_of_exp(−ΔH/RT)_per_s": 17.6}}, "400 °C": {"log10_of_the_rate_per_s": {"ωB97M-V": -0.2, "PBE0-D3(BJ)": 0.3, "r²SCAN-D4": 1.4, "ωB97M(2)": -0.4, "CCSD(T)": 0.0}, "spread_across_methods_in_powers_of_ten": 1.7, "in_ωB97M-V": {"set_by": "the products' parting", "ΔH_kJ_per_mol": 227, "log10_of_the_prefactor_of_exp(−ΔH/RT)_per_s": 17.5}}}, "species": [{"species": "BiH2(SiMe3)", "name": "dihydrido(trimethylsilyl)bismuth", "formula": "C3H11BiSi", "spin": "singlet", "starts_relaxed": {"by the learned potential": 24, "by DFT, until clearly higher": 2}, "in_PBE0-D3(BJ)": {"bonds_to_the_centre": [{"ligand": "H", "count": 2, "distances_Å": {"Bi–H": 1.788}, "bond_order": 0.98, "relaxed_force_constant_N_per_m": 194, "ligand's_intrinsic_charge_e": -0.1}, {"ligand": "SiMe3", "count": 1, "distances_Å": {"Bi–Si": 2.669}, "bond_order": 0.93, "relaxed_force_constant_N_per_m": 119, "ligand's_intrinsic_charge_e": 0.09}], "angles_degrees": {"H–Bi–H": [90], "H–Bi–Si": [90]}, "centre's_charge_e": {"intrinsic": 0.11, "Bader": 0.44}, "dipole_moment_D": 1.46, "highest_filled_level_eV": -6.55, "orbital_gap_eV": 6.01, "zero_point_energy_kJ_per_mol": 324.3, "entropy_at_298_K_J_per_mol_K": 424, "strongest_harmonic_infrared_bands_[cm⁻¹,km/mol]": [[463, 39], [764, 27], [859, 337], [1269, 70], [1813, 410]], "atoms_Å": "Bi 0.000 0.000 0.000; H 0.100 0.214 1.772; H -0.048 1.773 -0.224; C 3.329 -1.571 0.480; Si 2.664 0.070 -0.143; C 3.349 1.471 0.895; C 3.150 0.309 -1.940; H 2.949 -2.406 -0.112; H 3.049 -1.740 1.521; H 4.421 -1.585 0.418; H 2.966 2.434 0.552; H 3.069 1.352 1.943; H 4.441 1.495 0.833; H 2.765 1.253 -2.331; H 4.239 0.324 -2.039; H 2.767 -0.498 -2.568"}}, {"species": "BiH2", "name": "bismuth dihydride", "formula": "H2Bi", "spin": "doublet", "⟨S²⟩_in_ωB97M-V": 0.753, "starts_relaxed": {"by the learned potential": 8, "by DFT, until clearly higher": 3}, "in_PBE0-D3(BJ)": {"bonds_to_the_centre": [{"ligand": "H", "count": 2, "distances_Å": {"Bi–H": 1.788}, "bond_order": 0.99, "relaxed_force_constant_N_per_m": 197, "ligand's_intrinsic_charge_e": -0.09}], "angles_degrees": {"H–Bi–H": [90]}, "centre's_charge_e": {"intrinsic": 0.19, "Bader": 0.57}, "centre's_intrinsic_spin_population": 1.06, "dipole_moment_D": 0.89, "highest_filled_level_eV": -6.08, "orbital_gap_eV": 3.09, "zero_point_energy_kJ_per_mol": 26.5, "entropy_at_298_K_J_per_mol_K": 243, "strongest_harmonic_infrared_bands_[cm⁻¹,km/mol]": [[773, 23], [1827, 461]], "atoms_Å": "Bi 0.000 0.000 0.000; H -1.733 -0.134 -0.418; H 0.311 -1.560 -0.816"}}, {"species": "SiMe3", "name": "trimethylsilyl radical", "formula": "C3H9Si", "smiles": "C[Si](C)C", "spin": "doublet", "⟨S²⟩_in_ωB97M-V": 0.751}], "run_times": ["search over shapes, conformers and spins, with the learned potential OrbMol-v2, 3 runs (3 to 16 atoms): 12 to 40 s each on 4 vCPUs (AMD EPYC).", "PBE0-D3(BJ) relaxations and vibrations, in the DFT code (16 atoms): 282 s on 8 vCPUs (AMD EPYC).", "single points in four functionals, with PBE0's charges and bond orders, in the DFT code (16 atoms): 114 s on 8 vCPUs (AMD EPYC).", "PBE0-D3(BJ) relaxations and vibrations, in the DFT code, 2 runs (3 to 13 atoms): 36 to 92 s each on 4 vCPUs (AMD EPYC).", "single points in four functionals, with PBE0's charges and bond orders, in the DFT code, 2 runs (3 to 13 atoms): 35 to 38 s each on 4 vCPUs (AMD EPYC).", "PBE0 single points without and with spin–orbit coupling, in the DFT code, 3 runs (3 to 16 atoms): 5 to 22 s each on 4 vCPUs (AMD EPYC).", "CCSD(T) in a triple-zeta basis, and MP2 in a quadruple-zeta one, in the DFT code, 2 runs (13 to 16 atoms): 49 to 78 s each on 16 vCPUs (AMD EPYC).", "CCSD(T) in a triple-zeta basis, and MP2 in a quadruple-zeta one, in the DFT code (3 atoms): 8 s on 4 vCPUs (AMD EPYC).", "PBE0-D3(BJ) single points of the two unrelaxed fragments, in the DFT code (3 atoms): 9 s on 4 vCPUs (AMD EPYC)."]}